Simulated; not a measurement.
{"formula": "C8H6Mn2O6S3", "space_group": "P2_1/m", "property": "spin–orbit splittings at the band edges", "method": {"name": "r²SCAN with spin–orbit coupling", "program": "dft", "known_error": "In our tests on 11 semiconductors with no atom heavier than tellurium, r²SCAN's split-off energies were typically 5% under the measured ones (in Carrier and Wei, arXiv:cond-mat/0403409), while its gaps are usually too narrow, and its spin splittings have had only one test against measurement (Sakano et al., arXiv:1205.3005)."}, "notes": ["The bands, and so the gap, were made self-consistent with spin–orbit coupling, with no atom moved.", "The crystal has an inversion, which with time reversal keeps every level twofold, so no band's spins are split.", "Coordinates of k are in the reciprocal axes of the conventional cell.", "The remaining notes are on the crystal's structure and ground state.", "In a crystal of molecules, the gap in r²SCAN+rVV10 was typically 35 to 45% narrower than by G₀W₀ in our tests."], "structure": {"cell": {"a": 8.253, "b": 10.413, "c": 8.789, "beta": 113.69}, "sites": [["Mn", "2e", 0.1293, 0.25, 0.2537], ["Mn", "2e", 0.8229, 0.25, 0.8486], ["H", "4f", 0.2371, 0.5298, 0.8647], ["H", "4f", 0.2767, 0.6238, 0.713], ["H", "4f", 0.4343, 0.6243, 0.9247], ["C", "2e", 0.3639, 0.25, 0.3339], ["C", "2e", 0.8683, 0.25, 0.6659], ["C", "4f", 0.1423, 0.1232, 0.3937], ["C", "4f", 0.2944, 0.6182, 0.8422], ["C", "4f", 0.3363, 0.6257, 0.2317], ["O", "2e", 0.5162, 0.25, 0.3908], ["O", "2e", 0.9038, 0.25, 0.5524], ["O", "4f", 0.1589, 0.0397, 0.4845], ["O", "4f", 0.4408, 0.5456, 0.2835], ["S", "2e", 0.8201, 0.25, 0.1135], ["S", "4f", 0.0995, 0.1518, 0.0022]], "relaxed_in": "r²SCAN+rVV10", "starting_structure": "a measured one from the Crystallography Open Database"}, "values": {"r²SCAN_gap_without_the_coupling_eV": 2.46, "r²SCAN_gap_with_the_coupling_eV": 2.45, "valence_top_at": "zone-boundary point k = (0, 0, 0.5)", "conduction_bottom_at": "Γ", "valence_spin_splitting_meV": 0, "valence_spin_splitting_coefficient_α_eV_Å": 0, "conduction_spin_splitting_meV": 0, "conduction_spin_splitting_coefficient_α_eV_Å": 0}, "ground_state": {"method": "r²SCAN+rVV10", "program": "dft", "energy_above_hull_meV_per_atom": 307, "magnetic_order": "none"}, "notes_on_the_results": {"notes": ["Without the coupling, neither edge is a threefold level that lies clear of the other bands, so no split-off energy is given.", "The remaining notes are on the crystal's structure and ground state.", "Its volume ends 6% smaller than in the measured structure from which it began. The calculation leaves out thermal and zero-point expansion."]}, "run_times": {"this_property": ["r²SCAN single point, 2 runs (50 atoms): 11 s (16 k-points) and 28 s (60 k-points) on 16 vCPUs (Intel Xeon).", "r²SCAN single point with band energies, 2 runs (50 atoms, 16 k-points): 22 s (bands at 30 k-points) and 36 s (bands at 68 k-points) on 16 vCPUs (Intel Xeon).", "r²SCAN+SOC single point with band energies (50 atoms, 16 k-points, with a search for the band edges over many further k-points): 67 s on 16 vCPUs (Intel Xeon).", "Together these used 44 vCPU-minutes."]}}